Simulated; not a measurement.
{"formula": "FrCaBiCl6", "space_group": "P312", "property": "effective masses", "method": {"name": "r²SCAN+rVV10 without spin–orbit coupling or phonons, as the bare bands' conductivity masses, averaged over each edge's carriers at 300 K", "program": "The DFT code and BoltzTraP2 26.3.1"}, "notes": ["A carrier's mass is the harmonic mean over directions.", "The distance to the next band is the least at one k-point, among the states within 0.1 eV of the edge.", "A density-of-states mass gives the effective density of states at 300 K, and can lie under the conductivity mass where a band isn't parabolic.", "Spin–orbit coupling on its heavy atoms can change the masses markedly.", "Coordinates of k are in the reciprocal axes of the conventional cell.", "The remaining notes are on the crystal's structure and ground state.", "Nearly all the compounds of Fr from which the hull is built are copies of like elements' compounds, so a missing competing phase is likelier than usual.", "Without spin–orbit coupling, the gap in r²SCAN+rVV10 of a compound of Pb, Bi or Po can be far wider than the real one, as it is in PbTe and Bi₂Te₃.", "With spin–orbit coupling a gap in r²SCAN+rVV10 is usually too narrow, so it needn't be nearer the real one than the gap without."], "caution": "Some of these results are doubtful; see the notes after them.", "values": {"electron_mass_mₑ": 1.5, "electron_masses_by_direction_mₑ": {"in the ab plane": 1.5, "along c": 1.4}, "electron_density_of_states_mass_mₑ": 2.1, "effective_density_of_conduction_states_at_300_K_per_cm3": 7.7e+19, "conduction_bottom_at": "near k = (0.33, 0.33, 0.25)", "distance_to_the_next_conduction_band_eV": 0.26, "hole_mass_mₑ": 13, "hole_masses_by_direction_mₑ": {"in the ab plane": 11, "along c": 22}, "hole_density_of_states_mass_mₑ": 11, "effective_density_of_valence_states_at_300_K_per_cm3": 9.1e+20, "valence_top_at": "near k = (0.67, −0.33, 0.42)", "distance_to_the_next_valence_band_eV": 0.68}, "structure": {"cell": {"a": 7.124, "c": 7.623}, "sites": [["Fr", "1a", 0, 0, 0], ["Ca", "1d", "1/3", "2/3", 0.5], ["Bi", "1f", "2/3", "1/3", 0.5], ["Cl", "6l", 0.3797, 0.0011, 0.7056]], "relaxed_in": "r²SCAN+rVV10", "starting_structure": "a guess, made by putting other elements into another crystal's structure, with its cell estimated from like compounds, by learned potentials and a fit to DFT's volumes"}, "ground_state": {"method": "r²SCAN+rVV10", "program": "dft", "energy_above_hull_meV_per_atom": 41, "magnetic_order": "none"}, "notes_on_the_results": {"on_the_method": {"known_error": "We have no test on bands as narrow as its holes', whose masses depend strongly on the functional, and whose real carriers often hop as small polarons."}}, "run_times": {"this_property": ["r²SCAN+rVV10 single point with band energies, 2 runs (9 atoms, 48 k-points): 33 s (bands at 2 k-points) and 52 s (bands at 33 k-points) on 4 vCPUs (Intel Xeon).", "r²SCAN+rVV10 single point with band energies, 4 runs (9 atoms, 48 k-points): from 17 s (bands at 50 k-points) to 78 s (bands at 320 k-points) on 16 vCPUs (Intel Xeon), summing to 3.5 min.", "BoltzTraP2, band interpolation and Boltzmann transport (9 atoms, 4 bands, 230 irreducible k-points): 3 s on 4 vCPUs (AMD EPYC).", "Together these used 63 vCPU-minutes."]}}